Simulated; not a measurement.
{"formula": "EuCu3Fe4O12", "space_group": "Im-3", "property": "magnetic ground state among collinear orders", "method": {"name": "r²SCAN+U (U = 3 eV on Cu and 2.5 eV on Fe)", "program": "dft", "known_error": "On oxides and halides with a U in our tests, it told rightly whether a magnet has a net moment or is an antiferromagnet in 158 of 184, missed measured ordered moments by 0.3 μB on average, and gave an order to 10 of 11 that really have none. Its competing phases and elements may have used one too. Put on one zero, their energies agreed within 0.13 meV per atom in nine of ten, but about one magnetic run in fifty ended in another state."}, "notes": ["The moments are spins alone, and a site's is that within a sphere whose radius is about 0.4 of its atom's shortest bond.", "The measured crystal that matches it was made under high pressure, and may be only metastable at normal pressure.", "r²SCAN puts Eu's filled 4f levels too high, which narrows the gap of a compound of divalent Eu or closes it, and its volume can be 5% too small. It also binds trivalent Eu too weakly, by about 0.6 eV for each Eu atom beyond its usual error, in our test against measurement.", "Beside the open 4f shell of trivalent Ce, Eu or Yb, the gap in r²SCAN+U usually opens at the 4f levels, and was 4 to 8 times too narrow in our tests on five oxides."], "caution": "Some of these results are doubtful; see the notes after them.", "structure": {"cell": {"a": 7.389}, "sites": [["Eu", "2a", 0, 0, 0], ["Cu", "6b", 0, 0.5, 0.5], ["Fe", "8c", 0.25, 0.25, 0.25], ["O", "24g", 0, 0.1664, 0.31]], "relaxed_in": "r²SCAN+U (U = 3 eV on Cu and 2.5 eV on Fe)", "starting_structure": "a measured one from the Crystallography Open Database"}, "values": {"magnetic_order": "antiferromagnetic", "kind_of_order_is_decided_in_this_method": false, "net_moment_μB_per_formula_unit": 0.0, "site_moments_μB": {"Eu": [6.1, -6.1], "Fe": [3.9, -3.9], "O": 0.0}, "list_of_orders": [{"order": "the ground state's order (spins opposed in all of the Fe–Fe pairs at 3.69 Å and half of the Eu–Fe pairs at 3.20 Å)", "energy_meV_per_magnetic_atom": -146}, {"order": "spins opposed in half of the Fe–Fe pairs at 3.69 Å and 3/4 of the Eu–Fe pairs at 3.20 Å", "energy_meV_per_magnetic_atom": -83}, {"order": "spins opposed in half of the Fe–Fe pairs at 3.69 Å and 1/4 of the Eu–Fe pairs at 3.20 Å (0.1 μB on Cu)", "energy_meV_per_magnetic_atom": -81}, {"order": "Eu opposed to Fe (spins opposed in none of the Fe–Fe pairs at 3.69 Å and all of the Eu–Fe pairs at 3.20 Å)", "energy_meV_per_magnetic_atom": -11.9}, {"order": "parallel spins (0.2 μB on Cu)", "energy_meV_per_magnetic_atom": 0}]}, "ground_state": {"method": "r²SCAN+U", "program": "dft", "energy_above_hull_meV_per_atom": 32}, "notes_on_the_results": {"notes": ["By their coarse meshes of k-points, the list's energies can be several meV off.", "Its Eu has a moment of about 6 μB, which marks it as trivalent, or nearly so. The real trivalent ion has no moment in its ground state, since its orbital moment, which is left out here, cancels its spin. r²SCAN+U also puts its one empty majority-spin 4f level at or just above the Fermi level, which closes any real gap or makes it far too narrow.", "The magnetic order is undecided, since the states that were compared may fill their orbitals differently. The values are for the one that ends lowest. Fe spins are opposed in all of the Fe–Fe pairs at 3.69 Å and in none at 5.23 Å. Eu spins are opposed in all of the Eu–Eu pairs at 6.40 Å and in none at 7.39 Å. The spins form (111) layers 1.1 Å apart, two up and two down.", "This is the lowest state found from 46 collinear starts. The list's distances and energies, per Eu or Fe atom, are from rougher runs with fewer k-points, on one structure close to the final one. With the two compared states relaxed and with the full k-points, this state lies 143 meV per Eu or Fe atom below parallel spins. The list leaves out further states, from −77 up.", "Parallel spins weren't found with it split alike, so the difference between the two isn't a coupling of spins alone.", "A distortion to a lower symmetry shifts atoms by up to 0.02 Å, which is averaged out in the structure that is given. Before that averaging, Eu has 12 O (6 at 2.58 and 6 at 2.62 Å).", "The electrons with a U may settle in several states, and this is the lowest that a search found in this cell."]}}